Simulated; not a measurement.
{"formula": "Co2Pd", "space_group": "Fd-3m", "property": "Bader charges", "method": {"name": "r²SCAN, with Bader's analysis of the density", "program": "our DFT code", "known_error": "In our tests on over 100 crystals, our DFT code's and VASP's mean charges of an element differed by 0.01 e in the median, and by about 0.3 e at most, in perchlorates, where our DFT code's match a calculation with all the electrons."}, "notes": ["A Bader charge is not an oxidation state: in a salt it's usually smaller, and in an alloy it also counts how the atoms share the space.", "Our own script averages the atoms' charges, and gives any maximum of the density on a bond between two like atoms of a non-metal or metalloid to those atoms.", "Electrons between the atoms, as in an electride, count as an atom's unless the density has a maximum there.", "The remaining notes are on the crystal's structure and ground state.", "r²SCAN puts the magnetic metals Cr, Fe and Co too low in energy beside many of their compounds, so one that has been made can seem unstable, most of all where that element is among its competing phases.", "r²SCAN can give a metal moments that are too large, or that the real one lacks, and can choose the wrong order."], "values": {"mean_charges_e": {"Co": 0.17, "Pd": -0.34}, "mean_basin_volumes_Å3": {"Co": 10.7, "Pd": 15.9}}, "structure": {"origin_choice": 2, "cell": {"a": 6.68}, "sites": [["Co", "16c", 0, 0, 0], ["Pd", "8b", 0.375, 0.375, 0.375]], "relaxed_in": "r²SCAN", "starting_structure": "a calculated one from the Open Quantum Materials Database"}, "ground_state": {"method": "r²SCAN", "program": "our DFT code", "energy_above_hull_meV_per_atom": 32, "magnetic_order": "ferromagnetic"}, "run_times": {"this_property": ["Our DFT code, r²SCAN single point with Bader charges (6 atoms, 11×11×11 k-mesh, spin-polarised): 31 s on 4 vCPUs (AMD EPYC)."]}}